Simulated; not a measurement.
{"formula": "SrCo2SbF8", "space_group": "P-1", "property": "magnetic moments under pressure", "method": {"name": "r²SCAN+U (U = 2.3 eV on Co), from cells of slightly less and more volume with the shape and atoms relaxed, at 0 K", "program": "dft", "known_error": "In our tests of r²SCAN on three strongly magnetic metals, the net moment's fall with pressure was within 12% of the measured one in two of them, but three times too small in YFe₂, and in 29 crystals whose d ln m/d ln V was 1 or more, another meta-GGA found no magnetic order in half, and typically differed by a factor of two in the rest."}, "notes": ["The values leave out spin–orbit coupling.", "The remaining notes are on the crystal's structure and ground state.", "r²SCAN+U can choose the wrong magnetic order, or give one to a crystal that really has none."], "caution": "The crystal's structure or ground state is in some doubt; see the notes after the results.", "values": {"log_moment_slope_with_log_volume": 0.06, "hydrostatic_bulk_modulus_GPa": 56.0}, "structure": {"cell": {"a": 4.02, "b": 5.385, "c": 7.757, "alpha": 83.99, "beta": 88.63, "gamma": 83.01}, "sites": [["Sr", "1a", 0, 0, 0], ["Co", "2i", 0.4627, 0.4656, 0.2243], ["Sb", "1b", 0, 0, 0.5], ["F", "2i", 0.0586, 0.7308, 0.7568], ["F", "2i", 0.0877, 0.752, 0.2844], ["F", "2i", 0.443, 0.2386, 0.4618], ["F", "2i", 0.4517, 0.2693, 0.9901]], "relaxed_in": "r²SCAN+U (U = 2.3 eV on Co)", "starting_structure": "a calculated one from the Alexandria database"}, "ground_state": {"method": "r²SCAN+U", "program": "dft", "energy_above_hull_meV_per_atom": 281, "magnetic_order": "ferromagnetic", "kind_of_order_is_decided_in_this_method": false}, "notes_on_the_results": {"notes": ["With 2% less and more volume (steps of 0.02 in ln V), and the shape and atoms relaxed, in the same magnetic order, the pressure changes by +1.13 and −1.12 GPa, which is a bulk modulus of 56.0 GPa. Each 1% of volume changes a by 0.24%, b by 0.37% and c by 0.48%, and the angles too.", "The integral of the spin density's size, which is 0.42 μB per atom, changes by −0.11% when squeezed and by +0.11% when stretched, so d ln m/d ln V is 0.06. The net moment doesn't change.", "The remaining notes are on the crystal's structure and ground state.", "The magnetic order is undecided, since the lowest states are too close to rank with confidence.", "The ground state's Fermi level lies about 0.2 eV above a gap of about 1.9 eV, with 1 electron between them for every 12 atoms, and about 0.2 eV below a gap of about 0.4 eV, with 1 hole between them for every 12 atoms.", "The crystal comes out as a metal with its U, which suits insulators: a U favours moments, and an order of charges or orbitals that would open a gap can be missed."]}, "run_times": {"this_property": ["r²SCAN+U relaxation in a fixed cell, 9 runs (12 atoms, 540 k-points, spin-polarised): from 47 s (1 step) to 2.5 min (5 steps) on 16 vCPUs (AMD EPYC), summing to 16 min."]}}